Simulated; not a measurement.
{"formula": "V2RuPt2", "space_group": "C2/m", "property": "Mössbauer parameters", "of": {"nucleus": "99Ru"}, "method": {"name": "r²SCAN", "program": "dft", "known_error": "In our tests its isomer shifts missed 11 measured ones by 0.06 mm/s on average, of a range of 1.9."}, "notes": ["The parameters are for atoms at rest. Velocities are for the γ ray of 89.4 keV. The coupling is eQVzz, for the excited level's tabulated quadrupole moment Q of +231 mb (Stone, IAEA, INDC(NDS)-0833, 2021).", "The hyperfine field rests on the calculated magnetic order, leaves out its orbital and dipolar parts, which can be as large, and isn't given as a value. In our tests on two oxides, with parallel spins, it was 0.9 and 2.9 times the measured one.", "The isomer shift is against Ru metal, from the density at the nucleus by a straight line that is fitted to the measured shifts of 11 sites. Four of those are complex ions, which we calculated in salts of our own choice. We haven't compared this nucleus's calculated couplings with measured ones.", "Spin–orbit coupling is left out, which can move the gradients at and beside Pt. In our tests it moved some heavy elements' by next to nothing, and Bi's in Bi₂Se₃ by over half.", "The gradients are those of the magnetic state, whose order, uneven filling of the orbitals or slight distortion can give a site a gradient or an asymmetry that the structure's symmetry forbids.", "Where the asymmetry is near 1, the signs and Vzz's axis say little.", "The remaining notes are on the crystal's structure and ground state.", "r²SCAN can give a metal moments that are too large, or that the real one lacks, and can choose the wrong order."], "values": {"sites": {"Ru": {"isomer_shift_mm_per_s": -0.11, "quadrupole_coupling_mm_per_s": -0.51, "Vzz_1e21_V_per_m2": -6.61, "asymmetry": 0.84, "Vzz_axis": "at 87° to its shortest bond (to V)", "contact_hyperfine_field_T": null}}}, "structure": {"cell": {"a": 8.452, "b": 3.83, "c": 5.942, "beta": 132.59}, "sites": [["V", "4i", 0.4096, 0, 0.1986], ["Ru", "2a", 0, 0, 0], ["Pt", "4i", 0.202, 0, 0.612]], "relaxed_in": "r²SCAN", "starting_structure": "a calculated one from the Alexandria database"}, "ground_state": {"method": "r²SCAN", "program": "dft", "energy_above_hull_meV_per_atom": 95, "magnetic_order": "antiferromagnetic"}, "notes_on_the_results": {"notes": ["At Ru the calculation gives a contact hyperfine field of size 0.6 T.", "By Löwdin's projections, Ru's d orbitals hold 7.38 electrons, and dxy + dx²−y² − (dxz + dyz)/2 − dz² is −0.02, with z along the axis of Vzz. These counts move charge from anions to cations, so they compare only between sites with like neighbours, and to about 0.03 electron. A positive imbalance makes Vzz more positive, but uneven p orbitals, which aren't counted, often outweigh it."]}, "run_times": {"this_property": ["r²SCAN single point with electric field gradients, 2 runs (10 atoms, spin-polarised): 82 s (1,440 k-points) and 2.6 min (2,904 k-points) on 16 vCPUs (AMD EPYC).", "r²SCAN single point (10 atoms, 648 k-points, spin-polarised): 52 s on 16 vCPUs (AMD EPYC).", "Together these used 77 vCPU-minutes."]}}